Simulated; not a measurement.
{"formula": "La3Co3Zn", "space_group": "Cmcm", "property": "Bader charges", "method": {"name": "r²SCAN, with Bader's analysis of the density", "program": "our DFT code", "known_error": "In our tests on over 100 crystals, our DFT code's and VASP's mean charges of an element differed by 0.01 e in the median, and by about 0.3 e at most, in perchlorates, where our DFT code's match a calculation with all the electrons."}, "notes": ["Sites are numbered by element in the order of the structure's list, and are given only where an element's atoms differ by 0.05 e or more.", "A Bader charge is not an oxidation state: in a salt it's usually smaller, and in an alloy it also counts how the atoms share the space.", "Our own script averages the atoms' charges, and gives any maximum of the density on a bond between two like atoms of a non-metal or metalloid to those atoms.", "Electrons between the atoms, as in an electride, count as an atom's unless the density has a maximum there.", "The remaining notes are on the crystal's structure and ground state.", "r²SCAN puts the magnetic metals Cr, Fe and Co too low in energy beside many of their compounds, so one that has been made can seem unstable, most of all where that element is among its competing phases.", "r²SCAN can give a metal moments that are too large, or that the real one lacks, and can choose the wrong order."], "caution": "The crystal's structure or ground state is in some doubt; see the notes after the results.", "structure": {"cell": {"a": 4.429, "b": 10.829, "c": 12.631}, "sites": [["La", "4c", 0, -0.0252, 0.25], ["La", "8f", 0, 0.2646, 0.1053], ["Co", "4c", 0, 0.6496, 0.25], ["Co", "8f", 0, 0.4388, 0.5822], ["Zn", "4a", 0, 0, 0]], "relaxed_in": "r²SCAN", "starting_structure": "a calculated one from the Alexandria database"}, "values": {"mean_charges_e": {"La": 1.06, "Co": -0.87, "Zn": -0.56}, "charges_of_unlike_sites_e": {"La1": 1.1, "La2": 1.04, "Co1": -1.11, "Co2": -0.75}, "mean_basin_volumes_Å3": {"La": 24.6, "Co": 19.3, "Zn": 19.6}}, "ground_state": {"method": "r²SCAN", "program": "our DFT code", "energy_above_hull_meV_per_atom": 77, "magnetic_order": "antiferromagnetic"}, "notes_on_the_results": {"notes": ["The remaining notes are on the crystal's structure and ground state.", "The crystal's relaxation moved far from the starting structure."]}, "run_times": {"this_property": ["Our DFT code, r²SCAN single point with Bader charges (28 atoms, 144 k-points, spin-polarised): 2.3 min on 16 vCPUs (AMD EPYC)."]}}